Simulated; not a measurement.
{"formula": "GdRh2", "space_group": "Fd-3m", "property": "relaxed structure and ground state", "method": {"name": "revPBE", "program": "dft", "in_general": "The crystal is relaxed with density functional theory in a plane-wave PAW code, using revPBE, a GGA functional, with spin. DFT starts from a learned potential's guess (PET-MAD or PET-OMat) where that lies near the starting structure, and from the starting structure too where the guess goes far. A few collinear magnetic orders are tried wherever a moment survives, and the relaxation keeps the starting symmetry unless such an order lowers it. All this is at 0 K, for perfectly ordered crystals, without zero-point energy, spin–orbit coupling, a Hubbard U or long-range dispersion forces."}, "structure": {"origin_choice": 2, "cell": {"a": 7.616}, "sites": [["Gd", "8a", 0.125, 0.125, 0.125], ["Rh", "16d", 0.5, 0.5, 0.5]], "relaxed_in": "revPBE", "starting_structure": "a calculated one from the Materials Project", "before_relaxation": {"space_group": "Fd-3m", "origin_choice": 2, "cell": {"a": 7.531}, "sites": [["Gd", "8a", 0.125, 0.125, 0.125], ["Rh", "16d", 0.5, 0.5, 0.5]]}}, "values": {"volume_Å3_per_atom": 18.41, "density_g_per_cm3": 10.92, "formation_energy_eV_per_atom": -0.706, "band_gap_eV": 0.0, "magnetic_order": "ferromagnetic", "net_spin_moment_μB_per_formula_unit": 7.01, "largest_atomic_spin_moment_μB": 7.0}, "notes_on_the_results": {"notes": ["Relaxed GdRh₂: space group Fd-3m, 6 atoms in the primitive cell, 18.41 Å³ per atom, 10.92 g/cm³", "Neighbours: Gd has 12 Rh at 3.16 Å and 4 Gd at 3.30 Å. Rh has 6 Rh at 2.69 Å and 6 Gd at 3.16 Å [icosahedron].", "Formation energy: −0.706 eV per atom, from ferromagnetic hcp Gd (space group P6_3/mmc) and fcc Rh (space group Fm-3m).", "Magnetism: ferromagnetic, with a net moment of 7.01 μB per formula unit (μ₀M = 1.479 T). The moments within atomic spheres, whose radii are about 0.4 of each atom's shortest bond and so grow with it, are Gd 7.00, Rh −0.06 μB.", "This is the lowest state found from five collinear starts. On the structure relaxed from parallel spins, rougher runs with fewer k-points give the states these energies in meV per Gd, by the share of Gd–Gd pairs that are opposed: parallel, 0; 3/4 at 3.30 Å, +4.7; 1/4 at 3.30 Å, +5.9; half at 3.30 Å, +7.1; all at 3.30 Å, +9.1. With the full k-points, and relaxed only where that promised a gain, the best other state lies 5.3 meV per Gd higher.", "Band gap (revPBE): none, so it is a metal. The density of states at the Fermi level, averaged over about 0.1 eV, is 0.53 per eV per atom. Its spin polarisation is 1%, in favour of the majority spin."]}, "run_times": {"this_calculation": ["revPBE single point, 10 runs (spin-polarised): from 5 s (6 atoms, 5×5×5 k-mesh) to 21 s (12 atoms, 256 k-points, light settings) on 4 vCPUs, summing to 1.9 min.", "revPBE single point (12 atoms, 512 k-points, spin-polarised): 19 s on 16 vCPUs (AMD EPYC).", "revPBE relaxation (6 atoms, 7×7×7 k-mesh, spin-polarised, 5 steps): 12 s on 4 vCPUs (Intel Xeon).", "revPBE single point with band energies (6 atoms, 1,024 k-points, bands at 72 k-points, spin-polarised): 31 s on 4 vCPUs (Intel Xeon).", "Together these used 15 vCPU-minutes."]}}